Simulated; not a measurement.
{"step": "N2H4* → 2 NH2*", "covered_by": "PhEt*, 2 in the cell, or 1.3 a nm²", "abbreviations": {"PhEt": "ethylbenzene, C8H10"}, "face": "Ru(0001)", "about": "Part of a network of reactions for the thermal atomic layer deposition of Ru on itself. The slab was cut from the crystal at rev-vdW-DF2's lattice (a = 2.711, c = 4.276 Å), and is 6.4 Å thick, with its lowest 50% of atoms held. In rev-vdW-DF2's tests of this slab with Cl, CO and an adatom, a finer k-mesh than the energies' moved an energy of adsorption by up to 0.01 eV (0.5%), a wider cell (where the site was the same) by 0.01 eV (0.6%), and more held layers by 0.07 eV (3.3%), where the percentages are of those energies' mean size.", "method": "Plane-wave PAW DFT in our DFT code. rev-vdW-DF2 made the structures and vibrations, from starts that learned potentials proposed, and r²SCAN+rVV10, optB88-vdW and RPBE are single points on those structures. optB88-vdW is close kin to rev-vdW-DF2, so their agreement shows little. RPBE has no dispersion, so it binds large fragments too weakly, to the slab and to each other. A star marks what is adsorbed. Energies are electronic, with no zero-point energy unless they say so. PET-MAD ran with D3 dispersion. The slab is Ru100, with its lowest 50 atoms held, in a cell of 1.59 nm² by 25 Å, with a dipole correction. Its k-mesh is 2×2 shifted for structures and 3×3 shifted for energies, which are extrapolated from a Gaussian smearing of 0.2 eV. Each energy had a search for lower electronic states. rev-vdW-DF2's also tested for a magnet, and the other methods have spin only where it found one. In a bond or a structure the slab's atoms are marked (s) and the layer's (l), and z is from the slab's highest atom under the layer alone. Atoms count as bonded within 1.22 times the sum of their covalent radii plus 0.1 Å, and hollows of different stacking aren't told apart. Wavenumbers are with the slab held still, so by the reduced mass the stretch of a bond to one of its atoms is too low, by up to about half where that atom is much the lighter. The layer is held still too, so the stretch of a heavy atom's bond to one of its light atoms can be several times too low. The layer's copies are spectators, and whatever the equation names is added to them. Every structure has that same count, which stay whole on the slab but are arranged anew, and its energy is taken against the layer alone, as its own search arranged it, which needn't be the lowest way. What is added can squeeze the spectators into the rest of a small cell, which can cost more than on a wide face at this coverage. Only a metal atom that is added, bare or in a complex, may bond to spectators, and not if one of its ligands is their like. Any other bond to one counts as another species, and so as another step. Whether such a layer would form, or last at a process's temperature, isn't tested here. Each reactant and product is at its lowest found, in a cell of its own with the whole layer.", "the_layer_alone_in_rev-vdW-DF2": {"copies_by_their_bonds": {"C to 1 Ru (×5)": 2}}, "search": "The learned potential PET-MAD began 18 scans and 40 guesses with the bonds half made, tried tops in 64 further arrangements of the spectators, and refined the lowest. DFT tried 3 of its lowest paths, and a lower one may exist. Moves between sites, of the spectators too, are taken to be faster than the step.", "known_errors": ["Against 15 barriers of small molecules on Ru, Rh, Ir and NiAl, derived from measurements (three are those of functionals that match molecular beams, one of them RPBE), the mean absolute error was 0.41 eV (46% of the mean size) in rev-vdW-DF2, 0.50 (55%) in r²SCAN+rVV10, 0.35 (39%) in optB88-vdW and 0.16 (18%) in RPBE. On average rev-vdW-DF2 put the 7 from the gas 0.56 eV (77%) too low, the 5 splittings on the surface 0.29 eV (31%) too low and the 3 recombinations 0.28 eV (22%) too high. In rev-vdW-DF2, 29 differences between them of over 0.2 eV (0.87 on average) were 58% off, and 86% had the right sign. So rev-vdW-DF2 missed our pass mark (0.2 eV and 25%, with differences under 50% off and 85% right in sign). RPBE met it. Trends between faces are barely tested. No measured case had a halogen, a precursor or a large ligand, or was on Mo or a silicide.", "That check is of clean faces. Among spectators only two values were checked, water's binding among O on Ru and CO's barrier to burning among O on Rh (with 0.44 of a layer, against the measured 0.5), and the mean absolute error was 0.18 eV (20% of the mean size) in rev-vdW-DF2, 0.33 (37%) in r²SCAN+rVV10, 0.18 (21%) in optB88-vdW and 0.27 (30%) in RPBE. These are too few for a pass.", "A lower arrangement may exist. A fragment that is no step's reactant has seldom had such a start.", "Of 161 random states and tops on covered faces, a search twice as long from another seed found one lower by over 0.1 eV for 29 (18%), by 1.12 eV at most, and only a higher one for 25. It found one for 1 of the 2 that had none.", "In 14 random cases with no spin in the narrower cells, VASP's r²SCAN+rVV10 gave the saddles' heights over their two ends within 0.008 eV of this program's on average (1.0% of their mean size), and 0.04 eV at worst."], "outcome": "The top is a saddle that was converged on DFT's forces, with a negative curvature along its mode. DFT relaxations from its two sides gave the structures before and after it. Those could stop at 0.05 eV/Å, so either may be a shelf and no true minimum.", "top_above_the_reactants_eV": {"covered": {"rev-vdW-DF2": 0.3, "r²SCAN+rVV10": 0.39, "optB88-vdW": 0.24, "RPBE": 0.32, "range": "0.15 eV, 48% of their mean size (0.15 eV without RPBE)"}, "clean": {"rev-vdW-DF2": 0.31, "r²SCAN+rVV10": 0.4, "optB88-vdW": 0.26, "RPBE": 0.29}}, "top_above_the_free_molecule_eV": {"covered": {"rev-vdW-DF2": -1.04, "r²SCAN+rVV10": -1.09, "optB88-vdW": -1.05, "RPBE": -0.05, "range": "1.04 eV, 129% of their mean size (0.05 eV without RPBE)", "signs": "agree"}, "clean": {"rev-vdW-DF2": -1.43, "r²SCAN+rVV10": -1.51, "optB88-vdW": -1.41, "RPBE": -0.49}}, "top_above_the_products_eV": {"covered": {"rev-vdW-DF2": 2.0, "r²SCAN+rVV10": 2.19, "optB88-vdW": 1.97, "RPBE": 1.98, "range": "0.22 eV, 11% of their mean size (0.22 eV without RPBE)"}, "clean": {"rev-vdW-DF2": 1.96, "r²SCAN+rVV10": 2.16, "optB88-vdW": 1.94, "RPBE": 1.89}}, "reaction_energy_eV": {"covered": {"rev-vdW-DF2": -1.7, "r²SCAN+rVV10": -1.81, "optB88-vdW": -1.73, "RPBE": -1.66, "range": "0.15 eV, 9% of their mean size (0.11 eV without RPBE)", "signs": "agree"}, "clean": {"rev-vdW-DF2": -1.65, "r²SCAN+rVV10": -1.76, "optB88-vdW": -1.67, "RPBE": -1.59}}, "rise_of_the_top_from_the_clean_face_eV": {"rev-vdW-DF2": 0.39, "r²SCAN+rVV10": 0.42, "optB88-vdW": 0.36, "RPBE": 0.44, "range": "0.08 eV, 20% of their mean size (0.06 eV without RPBE)", "signs": "agree"}, "rates": {"about": "By transition-state theory, at kT/h over the highest in free energy of the top and the two sides, with no tunnelling, diffusion or count of equivalent paths. Where two fragments meet, a constant is per site, and is to be multiplied by both coverages. The adsorbate's atoms vibrate harmonically on a rigid slab, with imaginary modes and those under 50 cm⁻¹ raised to that, which understates the entropy of what is loosely bound. They leave out the layer's own vibrations and the entropy of its arrangements.", "°C": [200, 300, 400], "forward": {"rev-vdW-DF2_zero_point_change_to_the_top_eV": -0.09, "rev-vdW-DF2_prefactor_over_the_top_at_300_°C_per_s": "7.9e+12", "log10_rate_constant_per_s": {"rev-vdW-DF2": [10.6, 11.1, 11.4], "r²SCAN+rVV10": [9.7, 10.3, 10.8], "optB88-vdW": [11.3, 11.6, 11.9], "RPBE": [10.4, 10.9, 11.3], "range": [1.6, 1.3, 1.1], "range_without_RPBE": [1.6, 1.3, 1.1]}}, "backward": {"rev-vdW-DF2_zero_point_change_to_the_top_eV": 0.0, "rev-vdW-DF2_prefactor_over_the_top_at_300_°C_per_s": "8.6e+12", "log10_rate_constant_per_s": {"rev-vdW-DF2": [-8.3, -4.6, -2.0], "r²SCAN+rVV10": [-10.4, -6.3, -3.5], "optB88-vdW": [-8.0, -4.4, -1.8], "RPBE": [-8.2, -4.5, -1.9], "range": [2.4, 1.9, 1.7], "range_without_RPBE": [2.4, 1.9, 1.7]}}, "from_the_gas": {"about": "Of an ideal gas that is trapped at every collision, and then either leaves or takes this step, on 15 sites a nm². It assumes a free way to where the path begins, which may be a ready hole in the layer, so the real chance may be orders of magnitude lower.", "collisions_per_site_and_s_at_10_Pa": [14000.0, 13000.0, 12000.0], "log10_chance_per_collision_if_the_way_in_is_free": {"rev-vdW-DF2": [0.0, 0.0, 0.0], "r²SCAN+rVV10": [0.0, 0.0, 0.0], "optB88-vdW": [0.0, 0.0, 0.0], "RPBE": [-3.6, -3.6, -3.6], "range": [3.6, 3.6, 3.6], "range_without_RPBE": [0.0, 0.0, 0.0]}}}, "in_rev-vdW-DF2": {"apart": {"N2H4*": "N to 1 Ru (×2)", "NH2*": "N to 2 Ru"}, "along_the_path": {"before": {"eV_against_the_top_on_the_structures_mesh": -0.26, "parting_N1–N4_Å": 1.48, "bonded": "N to 1 Ru (×2)"}, "top": {"eV_against_the_top_on_the_structures_mesh": 0.0, "parting_N1–N4_Å": 1.84, "bonded": "N to 1 Ru (×2)"}, "after": {"eV_against_the_top_on_the_structures_mesh": -1.67, "parting_N1–N4_Å": 5.11, "bonded": "N to 2 Ru (×2)"}}, "at_the_top": {"bonds_to_the_slab_Å": {"N1–Ru(s)": [2.06], "N4–Ru(s)": [2.07]}, "own_bonds_Å": {"N1–H2": 1.03, "N1–H3": 1.03, "N4–H5": 1.03, "N4–H6": 1.03}, "bader_charge_e": -0.13, "bader_charges_e": {"N1": -0.79, "H2": 0.36, "H3": 0.37, "N4": -0.79, "H5": 0.36, "H6": 0.36}, "work_function_eV": {"the_layer_alone": 3.92, "with_it": 3.46}, "wavenumbers_cm-1": "430i 128 153 207 412 427 536 557 805 860 878 896 1423 1447 3269 3290 3394 3405", "to_the_nearest_spectators_Å": ["H2–H(l) 2.36", "H6–H(l) 2.80"], "structure_Å": "N1 0.00 0.00 2.02; H2 0.57 0.61 2.62; H3 -0.88 -0.25 2.50; N4 0.94 -1.58 2.03; H5 0.32 -2.23 2.53; H6 1.76 -1.36 2.60; Ru(s) -0.13 0.40 0.00; Ru(s) 1.21 -1.92 0.00; H(l) 2.89 1.06 2.60; H(l) 4.38 -2.36 2.56"}}, "notes": ["Some of the clean face's values are from a cell of another width."], "doubts": ["The barrier to getting through the layer from the gas has no estimate here, and may be what limits this step."], "run_times": ["a search for a fragment's layers with the learned potential PET-MAD (208 atoms): 3,954 s on 16 vCPUs (AMD EPYC).", "anneals by molecular dynamics, and relaxations with a learned potential, and not DFT (136 atoms): 114 s on one shared H100.", "relaxations with a learned potential, and not DFT (136 atoms): 2 s on one shared H100.", "rev-vdW-DF2 relaxation of a slab in our DFT code, 4 runs (136 atoms): 252 to 344 s each on 16 vCPUs (AMD EPYC).", "rev-vdW-DF2 single point on a slab in our DFT code, with a search for lower electronic states, 3 runs (136 to 142 atoms): 80 to 2,658 s each on 16 vCPUs (AMD EPYC, Intel Xeon).", "a search for a fragment's poses with the learned potential PET-MAD (106 atoms): 143 s on 16 vCPUs (AMD EPYC).", "a search for a step's saddles with the learned potential PET-MAD, 2 runs (106 to 142 atoms): 2,220 to 2,719 s each on 16 vCPUs (AMD EPYC).", "a search for a fragment's poses among spectators with the learned potential PET-MAD (142 atoms): 766 s on 16 vCPUs (AMD EPYC).", "rev-vdW-DF2 search for a saddle and its ends in our DFT code, with the learned potential PET-MAD choosing the steps (142 atoms): 2,028 s on 16 vCPUs (Intel Xeon).", "r²SCAN+rVV10 single point on a slab in our DFT code, with a search for lower electronic states, 2 runs (136 to 142 atoms): 437 to 597 s each on 16 vCPUs (AMD EPYC, Intel Xeon).", "optB88-vdW single point on a slab in our DFT code, with a search for lower electronic states, 2 runs (136 to 142 atoms): 120 to 147 s each on 16 vCPUs (AMD EPYC).", "RPBE single point on a slab in our DFT code, with a search for lower electronic states, 2 runs (136 to 142 atoms): 109 to 177 s each on 16 vCPUs (AMD EPYC).", "rev-vdW-DF2 force constants of an adsorbate by finite differences in our DFT code (142 atoms): 2,083 s on 16 vCPUs (Intel Xeon)."]}